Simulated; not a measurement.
{"formula": "SrCd2P2", "space_group": "P-3m1", "property": "dielectric response", "method": {"name": "r²SCAN perturbation theory, at 0 K", "program": "dft", "known_error": "In our tests against measurements, in r²SCAN, electronic permittivities of main-group and closed-shell compounds were typically 4% too high (65 crystals), and static ones under 20 were 4% off (85, mostly measured at room temperature)."}, "notes": ["In our tests on crystals that have gaps under 1.5 eV and no Pb or Bi, the electronic permittivity was up to 40% off.", "The indices and the reflectance, at normal incidence, hold well below the gap and above the vibrations, and the polarisability is by Clausius and Mossotti's relation. A single permittivity is a mean over directions, and the single index and the reflectance follow from the mean electronic permittivity. The principal indices are listed lowest first, and the birefringence is their spread.", "Tensors have x along a and y in the plane of a and b, and a Born tensor is that of the atom at its site's listed position, with a row for each direction of the field.", "The listed frequencies are harmonic, at Γ and transverse, with each degenerate set given once. Stability away from Γ wasn't calculated.", "The remaining notes are on the crystal's structure and ground state.", "The gap in r²SCAN is typically 20 to 30% too narrow, by our tests."], "caution": "Some of these results are doubtful; see the notes after them.", "values": {"static_permittivity": 18.4, "electronic_permittivity": 9.64, "ionic_permittivity": 8.76, "refractive_index": 3.11, "principal_refractive_indices": [2.997, 3.158, 3.158], "birefringence": 0.16, "reflectance_below_the_gap": 0.263, "electronic_polarisability_Å3_per_formula_unit": 21.3, "static_permittivity_tensor": [[16.9, 0, 0], [0, 16.9, 0], [0, 0, 21.4]], "electronic_permittivity_tensor": [[9.97, 0, 0], [0, 9.97, 0], [0, 0, 8.98]], "born_charges_e": [{"site": "Sr", "mean": 2.65, "tensor": [[2.31, 0, 0], [0, 2.31, 0], [0, 0, 3.31]]}, {"site": "Cd", "mean": 1.97, "tensor": [[2.14, 0, 0], [0, 2.14, 0], [0, 0, 1.64]]}, {"site": "P", "mean": -3.3}], "infrared_active_frequencies_cm-1": [101, 149, 175, 227], "permittivity_that_each_adds": [0.16, 0.9, 3.25, 4.45], "other_optical_frequencies_cm-1": [74, 101, 240, 259], "highest_polar_longitudinal_frequency_cm-1": 293}, "structure": {"cell": {"a": 4.355, "c": 7.301}, "sites": [["Sr", "1a", 0, 0, 0], ["Cd", "2d", "1/3", "2/3", 0.3652], ["P", "2d", "1/3", "2/3", 0.7457]], "relaxed_in": "r²SCAN", "starting_structure": "a calculated one from the Materials Project"}, "ground_state": {"method": "r²SCAN", "program": "dft", "energy_above_hull_meV_per_atom": 0, "magnetic_order": "none"}, "notes_on_the_results": {"notes": ["The k-mesh may be coarse for the vibrations. It wasn't refined further, since a small error in their forces would change the static permittivity by under 4%.", "The least direct gap is only 1.22 eV in r²SCAN, whose gaps are usually too narrow, so the electronic permittivity and the figures that grow with it may be too large. In our tests r²SCAN's ε∞ was 7% above measurement in GaAs, but 29% in Cu₂O, whose band edge has d states.", "Of the 8.76 that the ions add to the mean permittivity, 4.45 comes from the vibration at 227 cm⁻¹ (kinetic energy 83% P and 13% Cd), 3.25 from that at 175 cm⁻¹ (79% P and 20% Cd) and 0.90 from that at 149 cm⁻¹ (77% Sr and 19% Cd). The lowest vibration that adds 0.1 or more is at 101 cm⁻¹ (73% Sr and 27% Cd), and adds 0.16. The polar vibrations' mean frequency, weighted by what each adds and taken over inverse squares, is 188 cm⁻¹.", "The lowest optical vibration's kinetic energy is 86% Cd and 14% P, and the highest one's 100% P.", "The structure's symmetry forbids piezoelectricity."]}, "run_times": {"this_property": ["r²SCAN DFPT Γ-point phonons, permittivity and Born charges with their ground state (5 atoms, 240 k-points, 1,536-point k-mesh for the density and further k-points of its own for the field's response): 28 s on 16 vCPUs (AMD EPYC)."]}}